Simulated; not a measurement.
{"formula": "MgO2", "space_group": "Pa-3", "property": "point defect", "of": {"defect": "interstitial H"}, "method": {"name": "HSE06 supercell at one k-point, with the atoms held where r²SCAN left them after a search in PBEsol, and corrected for its size", "program": "VASP 6.6.1, with our DFT code for the band gap and the permittivities, and pydefect 0.10.1 for the correction", "known_error": "Hydrogen's levels were 0.09 eV from measured ones on average in eight semiconductors, though in wide gaps it came out deep where a shallow state is also seen; it binds localised holes less deeply than our study in r²SCAN, by up to 2 eV in the widest gaps."}, "notes": ["Charges from +1 to −1 were calculated, in a supercell of 96 atoms whose images lie 9.7 Å apart. There, at one mean-value k-point, away from Γ, VASP relaxed nine defect structures with PBEsol, and then, with r²SCAN, the best at each charge that the defect held. A relaxation stops, often at its first step in the second functional, once it is predicted to gain under 4 meV more in the first or 8 meV in the second, and that gain is counted. One that runs out of steps may have up to 50 meV left. The size correction (after Kumagai and Oba) uses a static permittivity of 6.3.", "Only the nearest neighbours are listed, so longer bonds may be left out.", "The remaining notes are on the crystal's structure and ground state.", "The gap in r²SCAN is typically 20 to 30% too narrow, by our tests."], "caution": "Some of these results are doubtful; see the notes after them.", "structure": {"cell": {"a": 4.834}, "sites": [["Mg", "4a", 0, 0, 0], ["O", "8c", 0.4112, 0.4112, 0.4112]], "relaxed_in": "r²SCAN", "starting_structure": "a calculated one from the Materials Project"}, "values": {"host_band_gap_eV": 6.36, "stable_charges": [0, -1], "further_charges_may_be_stable": true, "transition_levels": [{"charges": "0/-1", "above_valence_band_eV": 1.66, "below_conduction_band_eV": 4.7}]}, "ground_state": {"method": "r²SCAN", "program": "our DFT code", "energy_above_hull_meV_per_atom": 121, "magnetic_order": "none"}, "notes_on_the_results": {"notes": ["VASP then ran HSE06 on two of the defect's structures and on the perfect cell, with the atoms held. Those are the states that were stable in r²SCAN or might become so, and the hybrid hasn't tested any other charge. The valence-band top is the perfect cell's highest level, moved by r²SCAN's step from its k-point to the true top, and the gap of 6.4 eV is HSE06's by our DFT code.", "As the Fermi level rises through the gap, the defect's charge goes from 0 to −1. (0/−1) lies 1.66 eV above the valence-band top and 4.70 eV below the conduction-band bottom. No positive state was found to be stable in the gap (but no starting structure put a second hole into the first one's distortion).", "Counting from the valence-band top, the study from r²SCAN's energies, in the same gap, has (0/−1) at 2.43 eV. That study's energy at a charge of 0 isn't plain r²SCAN's, whose self-interaction tends to spread a carrier. The trapped hole's energy is taken from its orbital, as calculated in the same structure without that carrier.", "At a charge of 0, with one unpaired electron and 86% of the atoms' spin on two O, it has 2 O at 1.12 Å. At a charge of −1, it has 2 O at 1.17 Å.", "At a charge of 0, HSE06 leaves a force of 0.8 eV/Å, net of any in the perfect cell, on an atom, so that state might gain up to some tenths of an eV by relaxing. With self-interaction taken out, the study in r²SCAN traps a hole 2.43 eV from the valence-band top, at a charge of 0. Methods can differ by half an eV or more on such a carrier, even on one structure.", "HSE06 often makes so wide a gap too narrow, by a few tenths of an eV or, in the widest, by over 2 eV, so levels may lie further from one edge or both than is given, and one just inside the true gap may be missed."]}, "run_times": {"this_property": ["Our DFT code, r²SCAN single point (12 atoms, 5×5×5 k-mesh): 5 s on 4 vCPUs (AMD EPYC).", "Our DFT code, HSE06 single point with band energies (12 atoms, 54 k-points, bands at 2 k-points): 20 s on 16 vCPUs (AMD EPYC).", "Our DFT code, r²SCAN single point with band energies (12 atoms, 250 k-points, bands at 4 k-points): 7 s on 4 vCPUs (AMD EPYC).", "Our DFT code, r²SCAN DFPT Γ-point phonons, permittivity and Born charges with their ground state (12 atoms, 5×5×5 k-mesh, further k-points of its own for the field's response): 13 s on 16 vCPUs (AMD EPYC).", "pydefect, finite-size charge corrections, 24 runs: 1 to 4 s each on 4 vCPUs (AMD EPYC), summing to 53 s.", "Its runs, timed or not, include those on the perfect crystal, and the semilocal search for the defect's structures."]}}